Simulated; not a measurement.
{"material": "an amorphous solid of 54.8% PbO, 18.3% Bi₂O₃, 9.1% Al₂O₃, 17.8% SiO₂ by moles", "nominal_atomic_percent": {"Al": 6.09, "Bi": 12.17, "O": 57.53, "Pb": 18.27, "Si": 5.93}, "how_its_cells_were_made": "The learned potential PET-MAD-S 1.6 cooled 6 melts of about 99 atoms (starting temperature 3800 to 4300 K) at 83 to 94 K/ps, with its pressure corrected to DFT's, to 45% of their starting temperature, and then to 300 K in a few ps. VASP, in r²SCAN+rVV10 without spin, then relaxed each glass's atoms and volume at 0 K. Springs kept the hot anions from pairing. So fast a quench leaves more disorder than a real glass has, and the composition may really crystallise or unmix.", "cell": "Number 2 of 6. One cell's values scatter about the glass's.", "atoms_in_the_cell": {"Al": 6, "Bi": 12, "O": 57, "Pb": 18, "Si": 6}, "structure": {"method": "A learned potential's quench, last relaxed in r²SCAN+rVV10 by our DFT code.", "cubic_cell_side_angstrom": 11.961, "positions_angstrom": {"Al": [[4.67, 9.3, 11.71], [3.0, 0.38, 6.93], [8.41, 6.9, 7.89], [4.14, 0.17, 10.01], [0.11, 2.47, 0.79], [6.5, 10.38, 9.64]], "Bi": [[10.51, 6.54, 5.21], [0.91, 8.86, 3.71], [6.16, 1.57, 2.65], [0.41, 2.96, 6.89], [2.88, 9.35, 7.64], [0.93, 0.81, 3.61], [10.49, 3.38, 10.28], [3.31, 6.37, 1.79], [3.84, 2.74, 4.8], [0.56, 0.26, 9.95], [2.46, 11.4, 0.9], [6.35, 7.96, 2.19]], "O": [[5.99, 9.18, 8.49], [5.45, 7.89, 11.06], [2.9, 9.23, 11.66], [5.43, 4.69, 10.09], [8.2, 2.85, 2.64], [2.72, 0.54, 10.93], [1.12, 10.52, 2.48], [0.31, 2.91, 9.1], [0.71, 11.13, 11.8], [7.13, 11.84, 8.85], [5.99, 2.82, 4.28], [4.92, 8.23, 6.31], [9.95, 6.92, 1.03], [11.0, 11.93, 4.54], [6.68, 11.87, 3.87], [11.06, 1.25, 6.95], [6.4, 10.39, 6.15], [3.32, 5.67, 6.22], [5.19, 9.51, 1.41], [10.59, 3.76, 0.48], [8.97, 6.8, 3.54], [1.6, 1.41, 1.44], [8.46, 8.9, 1.99], [3.05, 4.5, 2.67], [0.29, 8.31, 11.32], [1.31, 3.71, 0.22], [11.61, 5.3, 10.24], [9.3, 1.8, 4.89], [4.2, 0.83, 5.71], [7.6, 8.01, 6.77], [10.68, 11.03, 10.11], [1.66, 7.84, 6.69], [7.21, 5.87, 8.66], [5.17, 1.6, 10.19], [2.18, 10.86, 6.39], [6.43, 8.92, 3.98], [1.13, 5.43, 7.71], [2.34, 7.12, 10.18], [7.14, 3.16, 8.87], [1.58, 7.36, 2.41], [4.45, 7.14, 3.31], [8.09, 4.61, 10.89], [11.42, 2.0, 2.46], [3.92, 1.6, 3.0], [2.14, 1.87, 7.25], [10.92, 8.51, 2.98], [11.45, 1.63, 11.3], [9.22, 7.73, 9.22], [1.35, 2.73, 4.59], [5.09, 10.74, 10.69], [7.92, 9.87, 10.51], [9.0, 11.63, 6.35], [3.83, 11.77, 8.36], [10.48, 4.58, 4.61], [1.54, 9.59, 9.37], [0.86, 5.95, 5.13], [9.73, 6.04, 7.13]], "Pb": [[10.83, 10.0, 0.14], [7.99, 7.74, 11.11], [4.82, 10.55, 4.32], [4.77, 3.05, 8.58], [8.29, 3.78, 4.78], [5.2, 6.29, 5.28], [0.56, 4.44, 3.4], [3.3, 2.9, 0.95], [8.3, 10.07, 4.35], [11.57, 7.05, 8.74], [8.66, 4.7, 1.21], [4.6, 6.83, 9.33], [1.78, 4.44, 9.87], [9.37, 10.18, 8.62], [0.07, 6.18, 0.46], [9.49, 0.99, 2.7], [7.37, 1.44, 10.4], [6.9, 0.61, 6.59]], "Si": [[10.14, 0.67, 5.75], [7.04, 4.61, 9.67], [6.26, 8.93, 6.91], [1.82, 6.22, 6.44], [1.77, 8.58, 10.64], [9.59, 7.78, 2.38]]}}, "density": {"method": "The volume that VASP's r²SCAN+rVV10 gave after the learned potential's quench.", "known_error": "It was 4% from the measured density (root mean square) in 45 oxide glasses and dense films.", "g_per_cm3": 7.26}, "thermal_conductivity": {"method": "Calculated by the harmonic theory of Allen and Feldman, in r²SCAN+rVV10 without spin, by our plane-wave PAW DFT code. That relaxed the cell's atoms again at its volume, to 0.003 eV/Å, and found its force constants by perturbation theory, at 500 eV and Γ. They were interpolated to 4×4×4 wavevectors, with the long-ranged forces of the Born charges. A mode's diffusivity sums its couplings to the others by the heat flux, and we gave that sum's delta function a Gaussian's standard deviation of 0.86 meV, which is four spacings of the lower half of the modes. The modes have Bose–Einstein statistics, and the structure is frozen at every temperature. Anharmonicity, the long free paths of sound waves, any electrons' heat and a film's interfaces are left out.", "known_error": "It usually reads low, and it failed its check on films. For about 55 bulk oxide glasses at room temperature, it gave a median 0.8 of the measured value, and 0.65 to 1.1 for eight in ten. About a quarter of those were measured as diffusivities, which we multiplied by our own heat capacities. For 19 oxide and nitride films the median was 0.8 too, but that range was 0.5 to 1.6, and it predicted the changes between one laboratory's films no better than assuming none. In–Zn and In–Ga–Zn oxides read 0.45 to 0.75, and no oxide of Hf or Zr could be checked. Other temperatures are nearly unchecked, and the cold values can be much lower still, as Si₃N₄'s was at 100 K.", "cautions": ["Some of these results are doubtful; see the notes after them."], "at_300_k_w_per_m_k": 0.414, "along_x_y_and_z_at_300_k_w_per_m_k": [0.434, 0.392, 0.416], "by_temperature_w_per_m_k": {"100 K": 0.248, "150 K": 0.315, "200 K": 0.361, "250 K": 0.393, "300 K": 0.414, "400 K": 0.44, "500 K": 0.455, "600 K": 0.464}, "notes_on_the_results": {"cautions": ["In this cell, some interpolated modes away from Γ are imaginary, and are left out."]}}, "dielectric_response": {"method": "Perturbation theory in r²SCAN+rVV10 by our DFT code, on a shifted 2×2×2 mesh, with the ions' part from the harmonic modes at Γ. One soft mode can dominate that part in a cell.", "known_error": "These weren't themselves checked against measurements. In 356 oxide cells both constants were a median 2% above those of a method in VASP, whose static constant erred by about 25% against measured oxides. That one was 1.6 to 1.8 times too high for five of nine films with much La or Zr, and only 0.4 to 0.6 of the four highest measured constants, those of Nb₂O₅, SrTa₂O₆, LaLuO₃ and a bismuth borate.", "electronic_dielectric_constant": 4.41, "static_dielectric_constant": 17.7, "mean_born_charges_e": {"Al": 2.81, "Bi": 3.64, "O": -2.32, "Pb": 2.89, "Si": 3.31}}, "run_times": ["r²SCAN+rVV10 relaxation, perturbation theory with a field and Allen–Feldman sums in our DFT code (99 atoms): 823 s on 16 vCPUs (AMD EPYC)."]}